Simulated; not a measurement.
{"material": "amorphous SiO₂/largely crystalline HfO₂ with an oxide layer of 75% Ce and 25% Lu", "family": "dipole layers between amorphous silica and largely crystalline hafnia", "design": {"dopant": "Lu", "codopant": "Ce", "share": 75}, "added_cations_1e14_per_cm2": {"Ce": 5.44, "Lu": 1.81}, "method": "Learned potentials made this structure. NEP89 quenched the two films, and PET-MAD relaxed them, and then, with every mass set to 25 u, melted the middle of the stack at 5000 K, held it at 3200 K for 4.5 ps, cooled it to 1400 K in 9 ps and then to 100 K, and relaxed it. r²SCAN at 500 eV (PAW, Γ point, dipole correction) then relaxed it for up to 12 steps, towards 0.12 eV/Å. Atoms tagged 0 stayed where the potentials put them, and those tagged 2 moved as one body. The undoped stacks' and crystalline oxides' values were calculated beforehand in the DFT code, with the same PAW files. A threshold shift is the vacuum step of a blank, which is the same stack with a layer of HfO₂, less this stack's.", "check_against_measurements": "This method missed its check: for six elements, differences between mean shifts were 0.32 V off, where 0.25 was allowed and predicting no change gives 0.44. That supports a large change's direction, and not its size. The other quantities are unchecked. No measured shift was compared for Ce. No measured shift was compared for Lu.", "limits": "There is no silicon channel, gate metal or fixed charge, and the layer was put at the interface by hand. The potentials have no explicit long-range electrostatics. PET-MAD's energies favour large dipoles more than r²SCAN's do, so it probably exaggerates differences between layers. The slab's free faces can set its gap. The melt's height is fixed by an assumed volume for each oxide, which the added thickness mostly repeats.", "note": "This is one small glass. Its step scatters from glass to glass by 0.6 to 1.2 V, depending on the layer, so only the mean of many is a prediction. A state's shares are as the DFT code divides it among the atoms, and another division would give other shares.", "zero_of_the_shifts": "The blank only adds HfO₂ to HfO₂, which should shift nothing, yet its vacuum step lies 0.26 ± 0.05 V from that of the stack with no layer, for an unknown cause. So the zero of these shifts is unsure by about that much, and those from the blank were mostly more negative than the measured ones.", "threshold_shift_of_all_cells_V": {"mean": -0.427, "standard_error": 0.062, "cells": 127, "mean_from_the_stack_with_no_layer": -0.159}, "r2SCAN": {"vacuum_step_hafnia_less_silica_eV": -1.301, "slab_gap_eV": 1.176, "highest_filled_state_shares": {"O": 0.95, "Si": 0.01, "Hf": 0.04, "Ce": 0.0, "Lu": 0.01}, "lowest_empty_state_shares": {"O": 0.03, "Si": 0.0, "Hf": 0.0, "Ce": 0.96, "Lu": 0.0}, "threshold_shift_V": -0.702, "largest_force_left_eV_per_angstrom": 0.119, "dopants": {"Ce": {"effective_coordination_number": 5.7, "oxygen_bond_angstrom": 2.277, "share_of_its_oxygens_on_Si": 0.77, "share_of_its_oxygens_on_Hf": 0.26}, "Lu": {"effective_coordination_number": 5.64, "oxygen_bond_angstrom": 2.221, "share_of_its_oxygens_on_Si": 0.77, "share_of_its_oxygens_on_Hf": 0.23}}, "Si_O_Si_bridges": 35, "oxygens_on_one_Si": 26, "O_O_bonds": 0}, "structure_from_the_learned_potentials": {"cell_angstrom": [10.5, 10.5, 30.0], "elements": "O O Si O Si Si Si O O O O Si O O O O O O O Si O Si O Si O Si Si O O Si O Si O O O O O Si O O Si O Si Si O O Si O O O O Si Si O O O Si O Si O O O O O O O O Si O Si Si O Hf O O Hf O Hf O O Hf O Hf O O O O O Hf Hf O O Hf O O O O Hf O O Hf O O O O O O O Hf Hf O O O O Hf O Hf O Hf Hf O O Hf Hf Hf O O Hf O O Hf O Hf O O O O Hf O Hf O O O O O Ce O Ce O O Ce Ce O Ce Ce O O O Lu O O O O Lu O O O", "tags": "01110001101101101001010101101101101111000100010111111011000110001001110122111111122221211221121121211211112212212122222112221121222221112211212111111111111111111111111", "positions_angstrom": [[1.367, 3.552, 9.217], [1.563, 4.012, 16.93], [6.786, 5.037, 9.78], [5.468, 7.082, 12.89], [2.68, 0.043, 7.422], [1.785, 3.06, 7.721], [7.221, 2.867, 6.106], [5.18, 3.017, 15.381], [8.961, 8.812, 10.974], [1.906, 1.447, 7.654], [7.878, 0.742, 11.089], [2.129, 8.854, 13.099], [5.672, 4.278, 8.809], [3.105, 6.65, 18.966], [1.764, 9.698, 14.477], [3.459, 10.0, 8.768], [4.961, 10.054, 17.334], [0.466, 3.497, 6.796], [2.461, 7.602, 8.748], [3.182, 6.84, 17.328], [6.526, 1.433, 5.705], [8.142, 8.252, 14.286], [8.234, 2.994, 7.458], [7.623, 9.7, 10.72], [9.153, 5.465, 6.728], [5.459, 7.629, 11.374], [8.507, 0.747, 14.413], [6.089, 9.77, 6.939], [5.826, 1.975, 17.641], [7.14, 1.996, 16.679], [8.081, 5.749, 9.047], [10.494, 9.321, 11.058], [1.627, 2.736, 11.75], [5.876, 3.805, 6.319], [8.876, 1.796, 13.192], [0.761, 8.356, 12.178], [6.074, 6.329, 10.602], [0.662, 3.556, 10.732], [10.291, 7.312, 8.041], [7.688, 7.738, 7.516], [4.943, 3.433, 7.63], [2.886, 7.52, 13.585], [8.811, 6.591, 7.849], [9.366, 3.856, 6.576], [3.839, 0.305, 6.274], [3.975, 8.076, 10.857], [5.399, 0.698, 6.671], [0.308, 5.005, 11.42], [6.471, 5.467, 15.116], [8.312, 1.295, 17.602], [9.614, 7.856, 14.885], [1.5, 4.216, 15.311], [7.95, 4.914, 15.606], [5.242, 8.067, 8.729], [7.29, 4.172, 11.011], [3.042, 4.172, 14.703], [3.756, 8.474, 9.3], [8.5, 3.417, 5.186], [6.584, 8.789, 8.106], [3.851, 1.972, 13.317], [0.698, 2.921, 14.79], [1.533, 9.385, 7.126], [3.312, 3.668, 7.419], [7.314, 9.8, 9.155], [2.821, 1.476, 15.996], [0.505, 9.265, 9.518], [5.182, 1.82, 7.861], [9.197, 1.485, 11.631], [7.18, 1.125, 15.28], [4.342, 3.298, 14.034], [1.046, 8.33, 8.304], [10.441, 0.349, 11.658], [8.4, 9.633, 23.279], [4.902, 0.568, 24.806], [3.235, 4.105, 19.202], [1.412, 0.062, 19.572], [10.484, 3.682, 18.992], [4.929, 5.454, 19.476], [8.221, 6.874, 20.694], [1.43, 6.737, 20.902], [10.031, 2.683, 20.649], [10.148, 5.501, 22.998], [1.396, 4.382, 23.283], [3.15, 0.245, 22.995], [3.149, 5.492, 22.988], [10.243, 1.174, 19.18], [10.15, 0.25, 22.987], [8.324, 8.911, 17.588], [1.293, 5.19, 19.411], [6.65, 6.968, 24.38], [1.398, 0.567, 24.808], [1.515, 9.332, 21.196], [4.767, 0.114, 19.351], [1.396, 3.009, 24.757], [6.376, 4.215, 19.1], [1.383, 4.106, 21.133], [4.895, 3.01, 24.761], [6.347, 8.555, 17.257], [3.148, 2.966, 22.801], [6.865, 8.196, 15.312], [6.739, 3.031, 20.656], [8.397, 5.821, 24.814], [9.808, 0.784, 15.382], [8.419, 9.377, 21.072], [1.111, 0.04, 17.447], [4.86, 4.185, 21.188], [10.149, 8.224, 22.8], [6.649, 8.222, 22.796], [6.657, 8.037, 20.643], [10.15, 6.971, 24.385], [4.9, 5.819, 24.802], [4.888, 6.856, 20.95], [10.15, 2.974, 22.8], [8.469, 3.998, 21.203], [3.15, 6.966, 24.376], [3.15, 8.218, 22.792], [10.151, 1.717, 24.381], [6.651, 0.249, 22.989], [6.65, 1.715, 24.385], [3.183, 2.715, 20.703], [8.134, 1.596, 20.366], [8.401, 0.567, 24.807], [1.399, 9.632, 23.278], [3.15, 1.715, 24.385], [10.035, 7.698, 20.669], [5.048, 1.699, 20.597], [8.399, 8.262, 24.753], [3.09, 7.963, 20.725], [4.899, 8.26, 24.75], [8.402, 3.009, 24.755], [4.899, 4.378, 23.282], [6.65, 5.497, 22.991], [8.4, 4.384, 23.285], [4.971, 4.466, 13.14], [4.783, 9.425, 21.082], [6.017, 7.161, 18.694], [1.402, 8.261, 24.751], [4.901, 9.632, 23.279], [1.455, 1.59, 20.94], [8.604, 10.361, 19.166], [1.402, 5.82, 24.809], [8.25, 9.794, 13.726], [6.644, 2.97, 22.804], [2.62, 10.109, 12.211], [8.655, 4.762, 14.091], [10.211, 6.188, 13.194], [3.105, 1.401, 18.956], [2.797, 9.842, 16.48], [10.371, 6.494, 18.959], [0.904, 5.622, 14.82], [3.893, 2.98, 17.104], [1.846, 1.354, 13.317], [3.947, 5.434, 16.952], [10.46, 2.046, 16.968], [4.499, 6.352, 14.625], [8.744, 5.873, 16.581], [1.771, 7.48, 16.89], [9.752, 2.682, 10.72], [9.951, 7.504, 17.062], [6.604, 9.678, 19.242], [3.088, 9.324, 19.117], [6.369, 8.965, 11.393], [7.884, 3.418, 16.301], [6.929, 5.259, 12.762], [10.302, 9.136, 19.27], [8.113, 7.158, 13.038], [4.258, 7.813, 16.514]]}, "structure_after_r2SCAN": {"cell_angstrom": [10.5, 10.5, 30.0], "elements": "O O Si O Si Si Si O O O O Si O O O O O O O Si O Si O Si O Si Si O O Si O Si O O O O O Si O O Si O Si Si O O Si O O O O Si Si O O O Si O Si O O O O O O O O Si O Si Si O Hf O O Hf O Hf O O Hf O Hf O O O O O Hf Hf O O Hf O O O O Hf O O Hf O O O O O O O Hf Hf O O O O Hf O Hf O Hf Hf O O Hf Hf Hf O O Hf O O Hf O Hf O O O O Hf O Hf O O O O O Ce O Ce O O Ce Ce O Ce Ce O O O Lu O O O O Lu O O O", "tags": "01110001101101101001010101101101101111000100010111111011000110001001110122111111122221211221121121211211112212212122222112221121222221112211212111111111111111111111111", "positions_angstrom": [[1.367, 3.552, 9.217], [1.719, 3.502, 16.726], [6.805, 5.008, 9.763], [5.466, 7.006, 12.885], [2.68, 0.043, 7.422], [1.785, 3.06, 7.721], [7.221, 2.867, 6.106], [5.269, 2.889, 15.216], [8.936, 8.762, 10.923], [1.906, 1.447, 7.654], [7.913, 0.702, 11.108], [2.108, 8.648, 12.971], [5.672, 4.278, 8.809], [3.308, 6.42, 18.759], [1.829, 9.504, 14.35], [3.459, 10.0, 8.768], [5.11, 9.799, 17.172], [0.466, 3.497, 6.796], [2.461, 7.602, 8.748], [3.254, 6.659, 17.135], [6.526, 1.433, 5.705], [8.294, 8.131, 14.183], [8.234, 2.994, 7.458], [7.613, 9.674, 10.718], [9.153, 5.465, 6.728], [5.473, 7.58, 11.369], [8.558, 0.591, 14.356], [6.089, 9.77, 6.939], [5.894, 1.769, 17.538], [7.228, 1.837, 16.605], [8.081, 5.749, 9.047], [10.462, 9.253, 11.038], [1.761, 2.624, 11.69], [5.876, 3.805, 6.319], [8.89, 1.716, 13.212], [0.706, 8.226, 12.105], [6.109, 6.291, 10.603], [0.744, 3.457, 10.746], [10.291, 7.312, 8.041], [7.688, 7.738, 7.516], [4.943, 3.433, 7.63], [2.754, 7.247, 13.425], [8.811, 6.591, 7.849], [9.366, 3.856, 6.576], [3.839, 0.305, 6.274], [3.989, 7.996, 10.836], [5.399, 0.698, 6.671], [0.417, 4.901, 11.458], [6.472, 5.337, 15.05], [8.387, 1.15, 17.541], [9.766, 7.71, 14.795], [1.586, 3.837, 15.123], [7.953, 4.798, 15.556], [5.242, 8.067, 8.729], [7.34, 4.122, 10.968], [3.049, 3.751, 14.354], [3.756, 8.474, 9.3], [8.5, 3.417, 5.186], [6.584, 8.789, 8.106], [4.174, 1.704, 13.021], [0.719, 2.593, 14.606], [1.533, 9.385, 7.126], [3.312, 3.668, 7.419], [7.314, 9.8, 9.155], [3.092, 1.161, 15.638], [0.505, 9.265, 9.518], [5.182, 1.82, 7.861], [9.246, 1.41, 11.663], [7.225, 0.958, 15.217], [4.501, 3.037, 13.805], [1.046, 8.33, 8.304], [10.473, 0.259, 11.692], [8.575, 9.386, 23.124], [5.077, 0.322, 24.652], [3.426, 3.892, 19.016], [1.571, -0.163, 19.405], [10.672, 3.454, 18.86], [5.107, 5.222, 19.388], [8.418, 6.671, 20.517], [1.634, 6.494, 20.745], [10.182, 2.457, 20.512], [10.322, 5.254, 22.843], [1.57, 4.135, 23.128], [3.325, -0.002, 22.84], [3.323, 5.246, 22.834], [10.372, 0.932, 19.069], [10.325, 0.003, 22.832], [8.456, 8.736, 17.468], [1.487, 4.955, 19.294], [6.825, 6.722, 24.225], [1.573, 0.32, 24.653], [1.651, 9.078, 21.021], [4.93, -0.112, 19.19], [1.57, 2.762, 24.602], [6.549, 4.009, 18.966], [1.578, 3.865, 20.983], [5.07, 2.764, 24.606], [6.498, 8.305, 17.122], [3.322, 2.72, 22.646], [7.051, 8.069, 15.209], [6.908, 2.797, 20.512], [8.572, 5.574, 24.659], [9.823, 0.52, 15.355], [8.605, 9.151, 20.916], [1.306, -0.057, 17.289], [5.023, 3.947, 21.04], [10.323, 7.977, 22.646], [6.824, 7.975, 22.642], [6.831, 7.796, 20.502], [10.324, 6.724, 24.231], [5.074, 5.572, 24.648], [5.058, 6.624, 20.838], [10.325, 2.727, 22.645], [8.642, 3.765, 21.043], [3.325, 6.719, 24.221], [3.324, 7.971, 22.637], [10.326, 1.47, 24.226], [6.826, 0.003, 22.835], [6.825, 1.468, 24.23], [3.354, 2.483, 20.543], [8.281, 1.36, 20.255], [8.575, 0.32, 24.652], [1.574, 9.385, 23.124], [3.324, 1.469, 24.23], [10.238, 7.487, 20.516], [5.207, 1.473, 20.428], [8.574, 8.016, 24.598], [3.271, 7.75, 20.572], [5.073, 8.014, 24.596], [8.576, 2.762, 24.6], [5.074, 4.131, 23.127], [6.825, 5.25, 22.836], [8.574, 4.137, 23.13], [5.06, 4.308, 12.988], [4.937, 9.196, 20.922], [6.167, 6.919, 18.567], [1.576, 8.014, 24.597], [5.075, 9.385, 23.124], [1.648, 1.346, 20.771], [8.739, 10.128, 19.054], [1.576, 5.573, 24.654], [8.36, 9.663, 13.607], [6.819, 2.724, 22.649], [2.668, 9.868, 12.073], [8.716, 4.674, 14.067], [10.353, 6.049, 13.212], [3.271, 1.193, 18.76], [2.974, 9.609, 16.294], [10.579, 6.255, 18.807], [1.031, 5.313, 14.853], [3.964, 2.697, 16.921], [2.106, 1.169, 13.186], [3.692, 5.205, 16.538], [10.538, 1.79, 16.88], [4.381, 6.018, 14.442], [8.706, 5.79, 16.537], [1.886, 7.427, 16.769], [9.829, 2.605, 10.766], [10.057, 7.341, 16.996], [6.745, 9.441, 19.104], [3.247, 9.11, 18.955], [6.366, 8.927, 11.403], [7.914, 3.283, 16.224], [7.017, 5.218, 12.711], [10.471, 8.895, 19.062], [8.257, 7.05, 12.94], [4.399, 7.544, 16.332]]}, "run_times": ["melt and quench of 2 cells with the learned potential PET-MAD, 64 runs (167 atoms): 2,022 to 11,481 s each on 4 vCPUs (AMD EPYC, Intel Xeon).", "r²SCAN relaxation, 128 runs (167 atoms): 419 to 11,751 s each on 16 vCPUs (AMD EPYC, Intel Xeon).", "HSE06 single point, 4 runs (167 atoms): 603 to 1,278 s each on 16 vCPUs (AMD EPYC, Intel Xeon)."]}